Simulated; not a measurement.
{"formula": "MgRuO4", "space_group": "Pnc2", "property": "dielectric response", "method": {"name": "PBEsol+U (U = 3.5 eV on Ru) perturbation theory, at 0 K", "program": "dft", "known_error": "In our tests of PBEsol on magnetic insulators, nearly all with a U, the electronic permittivity was typically 17% above the measured one (17 crystals, whose mean errors ran from 5 to 40%), and the static one typically 15% off, mostly too high, and at worst by about 43% (19, many measured at room temperature), but no tested crystal had a moment on a 4d or 5d metal."}, "notes": ["HSE06, or a U, can also open a gap in a crystal that is really a metal, and an insulator's response then doesn't apply to it.", "The remaining notes are on the crystal's structure and ground state.", "Without a U, r²SCAN can turn an insulating oxide or halide with moments into a metal.", "r²SCAN can give a metal moments that are too large, or that the real one lacks, and can choose the wrong order."], "caution": "Some of these results are doubtful; see the notes after them.", "structure": {"cell": {"a": 5.055, "b": 4.494, "c": 5.57}, "sites": [["Mg", "2a", 0, 0, 0], ["Ru", "2b", 0.5, 0, 0.3114], ["O", "4c", 0.1896, 0.2097, 0.2848], ["O", "4c", 0.3478, 0.744, 0.5444]], "relaxed_in": "r²SCAN", "starting_structure": "a calculated one from the Alexandria database"}, "values": {"static_permittivity": null, "electronic_permittivity": null, "ionic_permittivity": null, "refractive_index": null, "principal_refractive_indices": null, "birefringence": null, "reflectance_below_the_gap": null, "electronic_polarisability_Å3_per_formula_unit": null, "static_permittivity_tensor": null, "electronic_permittivity_tensor": null, "born_charges_e": null, "infrared_active_frequencies_cm-1": null, "permittivity_that_each_adds": null, "other_optical_frequencies_cm-1": null, "highest_polar_longitudinal_frequency_cm-1": null}, "ground_state": {"method": "r²SCAN", "program": "dft", "energy_above_hull_meV_per_atom": 76, "magnetic_order": "antiferromagnetic"}, "notes_on_the_results": {"notes": ["No permittivity is given. In r²SCAN the gap is under 0.3 eV, so the crystal was relaxed again in PBEsol+U, with a U of 3.5 eV on Ru. These results are for that crystal, and the structure that is given is the one from which it began. The new cell is the same size. In PBEsol+U the crystal has no gap, so it screens a steady field completely.", "The crystal has no gap in r²SCAN, and a separate run found one of 0.49 eV in HSE06.", "The remaining notes are on the crystal's structure and ground state.", "The ground state leaves out spin–orbit coupling, which is strong on Ru, and can change or remove the moments, and with them the order and any gap."]}, "run_times": {"this_property": ["PBEsol+U single point, 12 runs (12 atoms, spin-polarised): from 10 s (48 k-points, light settings) to 18 s (72 k-points) on 4 vCPUs (AMD EPYC), summing to 2.8 min.", "PBEsol+U single point (12 atoms, 672 k-points, spin-polarised): 29 s on 16 vCPUs (AMD EPYC).", "PBEsol+U search for the lowest filling of the orbitals, 2 runs (12 atoms, 24 k-points, spin-polarised, light settings): 8 to 18 s each on 4 vCPUs (AMD EPYC).", "PBEsol+U relaxation (12 atoms, 300 k-points, spin-polarised, 5 steps): 21 s on 16 vCPUs (AMD EPYC).", "PBEsol+U single point with band energies, 3 runs (12 atoms, 672 k-points, spin-polarised): from 26 s (bands at 53 k-points) to 35 s (bands at 491 k-points) on 16 vCPUs (AMD EPYC), summing to 87 s.", "Together these used 49 vCPU-minutes."]}}